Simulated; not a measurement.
{"formula": "Hf(O2)(SO4)", "space_group": "Pnma", "property": "electric field gradients and quadrupole couplings", "method": {"name": "r²SCAN", "program": "dft", "known_error": "In our tests on 74 crystals, 83 quadrupole couplings of various elements lay typically 10% from the measured ones, and within 25% four times in five, though small ones can be far off."}, "notes": ["The gradients are for atoms at rest. Vzz is the tensor's principal value of largest size. A coupling is the size of eQVzz/h, for the isotope's tabulated quadrupole moment Q (Stone, IAEA, INDC(NDS)-0833, 2021). A site's number counts its element's sites in the structure's order.", "Spin–orbit coupling is left out, which can move the gradients at and beside Hf. In our tests it moved some heavy elements' by next to nothing, and Bi's in Bi₂Se₃ by over half.", "The remaining notes are on the crystal's structure and ground state.", "The gap in r²SCAN is typically 20 to 30% too narrow, by our tests."], "values": {"sites": {"Hf": {"Vzz_1e21_V_per_m2": 5.53, "asymmetry": 0.51, "isotope": "177Hf", "quadrupole_coupling_size_MHz": 451, "highest_NQR_line_MHz": 94.0}, "S": {"Vzz_1e21_V_per_m2": 0.44, "asymmetry": 0.8, "isotope": "33S", "quadrupole_coupling_size_MHz": 0.744, "highest_NQR_line_MHz": 0.409}, "O1": {"Vzz_1e21_V_per_m2": 14.9, "asymmetry": 0.1, "Vzz_axis": "towards a neighbouring S", "isotope": "17O", "quadrupole_coupling_size_MHz": 9.2, "highest_NQR_line_MHz": 2.75}, "O2": {"Vzz_1e21_V_per_m2": 14.9, "asymmetry": 0.08, "Vzz_axis": "towards a neighbouring S", "isotope": "17O", "quadrupole_coupling_size_MHz": 9.21, "highest_NQR_line_MHz": 2.76}, "O3": {"Vzz_1e21_V_per_m2": 29.4, "asymmetry": 0.51, "Vzz_axis": "towards a neighbouring O", "isotope": "17O", "quadrupole_coupling_size_MHz": 18.2, "highest_NQR_line_MHz": 5.21}, "O4": {"Vzz_1e21_V_per_m2": 14.6, "asymmetry": 0.06, "Vzz_axis": "towards a neighbouring S", "isotope": "17O", "quadrupole_coupling_size_MHz": 9.03, "highest_NQR_line_MHz": 2.71}}}, "structure": {"cell": {"a": 11.32, "b": 5.641, "c": 6.813}, "sites": [["Hf", "4c", 0.0703, 0.25, 0.1654], ["S", "4c", 0.3559, 0.25, 0.9545], ["O", "4c", 0.2523, 0.25, 0.0827], ["O", "4c", 0.4635, 0.25, 0.0749], ["O", "8d", 0.0539, 0.0006, 0.9348], ["O", "8d", 0.1472, 0.5373, 0.3304]], "relaxed_in": "r²SCAN", "starting_structure": "a calculated one from the Materials Project"}, "ground_state": {"method": "r²SCAN", "program": "dft", "energy_above_hull_meV_per_atom": 98, "magnetic_order": "none"}, "notes_on_the_results": {"notes": ["By Löwdin's projections, O1's p orbital along the axis of Vzz holds 1.45 electrons, and the two across it 1.79 each on average; O2's p orbital along the axis of Vzz holds 1.45 electrons, and the two across it 1.79 each on average; O3's p orbital along the axis of Vzz holds 1.03 electrons, and the two across it 1.77 each on average. These counts move charge from anions to cations, so they compare only between sites with like neighbours, and to about 0.03 electron. In our tests such counts followed large changes of a gradient, but not always those of about 10%."]}, "run_times": {"this_property": ["r²SCAN single point with electric field gradients (32 atoms, 100 k-points): 20 s on 16 vCPUs (Intel Xeon).", "r²SCAN single point (32 atoms, 100 k-points): 31 s on 16 vCPUs (Intel Xeon).", "Together these used 14 vCPU-minutes."]}}